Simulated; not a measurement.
{"formula": "GdPtAl", "space_group": "Pnma", "property": "altermagnetism and spin splitting", "method": {"name": "r²SCAN", "program": "dft", "known_error": "Its classing of a given order agreed with a second analysis for all 137 antiferromagnets in our tests, so it is as sure as the calculated order and structure."}, "notes": ["In the calculated order, spins are opposed in half of the Gd–Gd pairs at 3.59 Å and in all at 3.66 Å. The real crystal's pattern can be another.", "The values leave out spin–orbit coupling.", "The remaining notes are on the crystal's structure and ground state.", "r²SCAN can choose the wrong magnetic order in a metal."], "caution": "The crystal's structure or ground state is in some doubt; see the notes after the results.", "structure": {"cell": {"a": 7.013, "b": 4.424, "c": 7.725}, "sites": [["Gd", "4c", 0.0294, 0.25, 0.1812], ["Pt", "4c", 0.2775, 0.25, 0.8851], ["Al", "4c", 0.1439, 0.25, 0.5654]], "relaxed_in": "r²SCAN", "starting_structure": "a calculated one from the Open Quantum Materials Database"}, "values": {"is_altermagnet": false, "largest_spin_moment_within_a_sphere_μB": 7.1, "best_other_order_less_best_altermagnet_meV_per_magnetic_atom": -17}, "ground_state": {"method": "r²SCAN", "program": "dft", "energy_above_hull_meV_per_atom": 0, "magnetic_order": "antiferromagnetic"}, "notes_on_the_results": {"notes": ["It isn't an altermagnet, since a translation takes one spin's atoms to the other's, which makes the two spins' bands the same at every k-point. Of the orders that were searched, the best altermagnet lies 17 meV per Gd higher. That compares the best order of each sort on the structure and k-points of the search's rougher runs, and so leaves out what each gains by relaxing.", "The remaining notes are on the crystal's structure and ground state.", "Learned potentials relaxed some other structures of this formula and put them higher, and DFT didn't calculate them, so one may still be lower."]}}